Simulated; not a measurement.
{"formula": "Sr2CuSn6", "space_group": "Amm2", "property": "optical response and colour of a metal", "method": {"name": "r²SCAN", "program": "dft", "known_error": "In our tests on 21 metals, its reflectance near 633 nm missed the measured one by 4 percentage points in the median, but by 19 to 28 in copper, TiN and AuAl₂, and in an earlier test by 38 in VN."}, "notes": ["The spectrum is that of independent particles, without local fields or spin–orbit coupling. The free electrons' damping isn't calculated, but taken as 0.1 eV. The transitions between bands are smeared by 0.1 eV, and their lifetimes, which would smooth peaks and dips, are left out.", "A reflectance is a flat surface's at normal incidence, and the colour is that of its mirror reflection in daylight. They and ε are means over polarisations. The film is free-standing and has that mean ε, and the sunlight is AM1.5G. The sphere is far smaller than the wavelength, and a value for a range is a mean over photon energy.", "The lowest plasmon is taken as the first energy at which ε₁ rises through zero with an ε₂ under 2, or under 5 if that zero is sharp. The strongest peak of energy loss can lie far higher. Over 8 eV ε₁ often grazes zero, so the plasmon can be many eV wide, and another zero could have counted. Its energy hasn't been tested against measurement.", "The remaining notes are on the crystal's structure and ground state.", "r²SCAN puts grey tin, the reference for Sn, about 0.1 eV per atom too far below white tin, the metal (against the real difference in Mehl et al., arXiv:2010.07168). So a metal's formation energy can be about 0.1 eV too high for each Sn atom, as our fit to measured intermetallics also finds, with a wide scatter. That changes its energy above the hull only where elemental Sn is a competing phase."], "structure": {"cell": {"a": 4.578, "b": 4.499, "c": 24.8}, "sites": [["Sr", "2a", 0, 0, 0], ["Sr", "2a", 0, 0, 0.3357], ["Cu", "2b", 0.5, 0, 0.5561], ["Sn", "2a", 0, 0, 0.6115], ["Sn", "2a", 0, 0, 0.7274], ["Sn", "2b", 0.5, 0, 0.1117], ["Sn", "2b", 0.5, 0, 0.2278], ["Sn", "2b", 0.5, 0, 0.4524], ["Sn", "2b", 0.5, 0, 0.882]], "relaxed_in": "r²SCAN", "starting_structure": "a calculated one from the Alexandria database"}, "values": {"unscreened_plasma_energy_of_free_electrons_eV": 4.52, "least_unscreened_plasma_energy_over_polarisations_eV": 1.55, "polarisation_of_plasmon_and_onset": "along a", "lowest_plasmon_eV": 12.48, "interband_onset_eV": null, "reflectance_percent": {"450 nm": 57, "550 nm": 60, "633 nm": 65, "650 nm": 65}, "permittivity_at_633_nm": {"ε1": -3.5, "ε2": 18}, "interband_ε2": {"0.5 eV": 67, "0.75 eV": 30, "1 eV": 34, "1.25 eV": 26, "1.5 eV": 19, "2 eV": 17, "3 eV": 12, "5 eV": 6.4}, "plasmonic_quality_−ε1/ε2_at_633_nm": 0.2, "colour_CIELAB": {"L*": 82, "a*": 2, "b*": 4, "C*": 4}, "sunlight_absorbed_by_an_opaque_piece_percent": 36, "daylight_through_a_10_nm_film_percent": 26, "width_of_hyperbolic_range_eV": 0.21, "absorption_of_a_small_sphere_in_water_um2_per_um3": {"400 to 700 nm": 20, "700 to 1350 nm": 3.6}, "mean_interband_ε2_from_800_to_2500_nm": 32}, "ground_state": {"method": "r²SCAN", "program": "dft", "energy_above_hull_meV_per_atom": 38, "magnetic_order": "none"}, "notes_on_the_results": {"notes": ["The free electrons' plasma energy is 4.52 eV (5.6 along a, 5.2 along b and 1.5 along c). The plasmon is given for light polarised along a, where the crystal conducts best. With the transitions between bands, the lowest plasmon lies at 12.48 eV, where that polarisation's ε₁ rises through zero and ε₂, with the free electrons' part, is 0.32.", "For light polarised along a, the ε₂ of the transitions between bands is already over 1 at 0.3 eV, the lowest energy that is looked at, so no onset is given. A clear window, in which it stays under 1 just above the plasmon, is looked for only where the plasmon lies under 5 eV.", "At 633 nm, by axis, ε is −13 + 9.1i along a, −9.4 + 17i along b and 12 + 27i along c. Depending on the polarisation, it reflects 76% along a, 64% along b and 54% along c, a contrast of 22 points.", "The absorption of a small sphere of it in water has no strong, clear peak between 0.5 and 5 eV, but rises to 83 μm² per μm³ by 5 eV. The sphere's plasmon needs ε₁ near −3.5 and a small ε₂.", "From 0.66 eV to 0.87 eV the crystal is hyperbolic: ε₁ is negative for one polarisation and positive for another, and in both larger in size than ε₂. The loss matters least at 0.74 eV, where ε is −63 + 46i along a, −40 + 48i along b and 18 + 13i along c. Its lower end is set by the positive ε₁, and just beyond it ε is 14 + 15i along c. Its upper end is set by the negative ε₁, and just beyond it ε is −38 + 39i along a."]}, "run_times": {"this_property": ["r²SCAN single point with independent-particle optics (9 atoms, 240 k-points, 143 bands, k·p interpolation between the k-points): 2.9 min on 4 vCPUs (AMD EPYC)."]}}